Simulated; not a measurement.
{"formula": "Cs3Ag2F9", "space_group": "P-3m1", "property": "relaxed structure and formation energy", "method": {"name": "r²SCAN", "program": "dft", "known_error": "On oxides and halides in our tests, it missed measured formation enthalpies by 0.07 eV per atom and volumes by 1% on average. Its competing phases and elements may have used any of our builds. Put on one zero, their energies agreed within 0.13 meV per atom in nine of ten, but about one magnetic run in fifty ended in another state."}, "notes": ["A learned potential took the relaxation's first steps, and DFT finished it. No distortion of lower symmetry was looked for, except any that an order of spins or orbitals brings, so the crystal may be unstable against one.", "The hull is built from a list of measured and predicted phases of these elements, in the same method. Most of those were relaxed by a learned potential and then loosely by DFT, which in a few left the potential's cell as it was.", "In our tests the cohesive energies of 22 transition metals missed by 0.4 eV per atom on average, and a compound carries its elements' errors in proportion.", "A label such as Cs1 counts that element's sites, in the structure's order.", "The formation energy is relative to bcc Cs, fcc Ag and F₂ molecules.", "Our list of phases has no other structure of this formula, so none was compared.", "r²SCAN can choose the wrong magnetic order, or give one to a crystal that really has none."], "caution": "Some of these results are doubtful; see the notes after them.", "values": {"formation_energy_eV_per_atom": -2.052, "energy_above_hull_meV_per_atom": 25, "cohesive_energy_eV_per_atom": 3.17, "band_gap_eV": 1.3, "gap_is_direct": false, "least_direct_gap_eV": 1.37, "density_g_per_cm3": 4.86, "volume_Å3_per_atom": 19.16, "magnetic_order": "antiferromagnetic", "kind_of_order_is_decided_in_this_method": true, "net_moment_μB_per_formula_unit": 0.0, "dimensions_of_bonding": 3, "is_polar": false, "nearest_neighbours_Å": {"Ag–F": 2.03, "Cs–F": 3.06}, "neighbours": {"Cs1": "12 F (6 at 3.06 and 6 at 3.13 Å) [CsF₁₂ cuboctahedron]", "Cs2": "12 F (3 at 3.16, 6 at 3.17 and 3 at 3.38 Å) [CsF₁₂ cuboctahedron]", "Ag": "6 F (3 at 2.03 and 3 at 2.15 Å) [AgF₆ octahedron]", "F1": "2 Ag at 2.15 Å (180° apart) and 4 Cs (2 at 3.13 and 2 at 3.38 Å)", "F2": "1 Ag at 2.03 Å and 4 Cs (1 at 3.06, 1 at 3.16 and 2 at 3.17 Å)"}, "shortest_distances_of_other_pairs_Å": {"Cs–Ag": 3.8}, "lowest_mixture_of_other_formulas": [{"formula": "Cs2AgF5", "space_group": "Pna2_1", "share_of_atoms": 0.571, "formation_energy_eV_per_atom": -2.186, "structure_is_by_analogy": true}, {"formula": "CsAgF4", "space_group": "P2_1/c", "share_of_atoms": 0.429, "formation_energy_eV_per_atom": -1.933, "structure_is_by_analogy": true}], "energy_above_that_mixture_meV_per_atom": 25}, "structure": {"cell": {"a": 6.258, "c": 7.91}, "sites": [["Cs", "1a", 0, 0, 0], ["Cs", "2d", "1/3", "2/3", 0.3618], ["Ag", "2d", "1/3", "2/3", 0.8529], ["F", "3e", 0.5, 0, 0], ["F", "6i", 0.1811, 0.8189, 0.7032]], "relaxed_in": "r²SCAN", "before_relaxation": {"source": "a calculated one from the Alexandria database", "space_group": "P-3m1", "cell": {"a": 6.36, "c": 8.083}, "sites": [["Cs", "1a", 0, 0, 0], ["Cs", "2d", "1/3", "2/3", 0.3677], ["Ag", "2d", "1/3", "2/3", 0.8561], ["F", "3e", 0.5, 0, 0], ["F", "6i", 0.1803, 0.8197, 0.7071]]}}, "notes_on_the_results": {"notes": ["Through its 6 F, Ag shares corners with 3 Ag (Ag–F–Ag 180°). That count leaves out Cs.", "The relaxed crystal is itself among the listed phases, one from Alexandria.", "The band gap is indirect, from K to L. The least direct gap lies at a point near k = (0.46, 0.09, 0.5). Here k is in the reciprocal axes of the conventional cell.", "Without a U, the gap in r²SCAN of a compound with moments on an open d shell can be several times too narrow."]}, "run_times": {"relaxation_and_ground_state": ["The learned potential PET-MAD, first guess at the structure, which DFT may not use (14 atoms): 16 s on 4 vCPUs (AMD EPYC).", "r²SCAN single point, 10 runs (14 atoms): from 10 s (100 k-points, light settings) to 40 s (144 k-points, spin-polarised) on 4 vCPUs (Intel Xeon), summing to 3.2 min.", "r²SCAN single point, 7 runs: from 9 s (28 atoms, 50 k-points, spin-polarised, light settings) to 36 s (28 atoms, 72 k-points, spin-polarised, light settings) on 16 vCPUs (Intel Xeon), summing to 1.9 min.", "r²SCAN relaxation, 5 runs (14 atoms): from 6 s (144 k-points, 4 steps) to 9 s (100 k-points, spin-polarised, 6 steps) on 16 vCPUs (AMD EPYC), summing to 38 s.", "r²SCAN single point with band energies, 3 runs (14 atoms, 144 k-points, spin-polarised): from 15 s (bands at 35 k-points) to 41 s (bands at 52 k-points) on 16 vCPUs, summing to 78 s.", "Together these used 76 vCPU-minutes."]}}